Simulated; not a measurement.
{"formula": "Sr2Ti13O22", "space_group": "C2", "property": "relaxed structure and formation energy", "method": {"name": "r²SCAN+U (U = 1.4 eV on Ti)", "program": "dft", "known_error": "On oxides and halides with a U in our tests, it missed measured formation enthalpies by 0.03 eV per atom and volumes by 1% on average. Its competing phases and elements may have used any of our builds. Put on one zero, their energies agreed within 0.13 meV per atom in nine of ten, but about one magnetic run in fifty ended in another state."}, "notes": ["A learned potential took the relaxation's first steps, and DFT finished it. No distortion of lower symmetry was looked for, except any that an order of spins or orbitals brings, so the crystal may be unstable against one.", "The hull is built from a list of measured and predicted phases of these elements, in the same method. Most of those were relaxed by a learned potential and then loosely by DFT, which in a few left the potential's cell as it was.", "The energies of the metals with a U, and of O₂, F₂ and Cl₂, each have a shift that is fitted to measured formation enthalpies.", "A label such as Sr1 counts that element's sites, in the structure's order.", "The formation energy is relative to fcc Sr (ferromagnetic in r²SCAN, unlike the real metal; the moments lower that metal by about 8 meV per Sr atom), Ti's fitted energy and O₂'s fitted energy.", "Our list of phases has no other structure of this formula, so none was compared.", "In our tests on six oxides and oxyhalides of Ti or V with one d electron, the gap in r²SCAN with a U was 0.1 to 0.7 eV too narrow in three, but about 0.8 too wide in the three whose measured gaps are only 0.1 to 0.2 eV.", "r²SCAN+U can choose the wrong magnetic order, or give one to a crystal that really has none.", "A U can give moments to a compound with one d electron that really has none, as it does the metal SrVO₃, and VO₂, whose ions really pair.", "With a U, an order of the d orbitals can distort a crystal far more than it really does."], "caution": "Some of these results are doubtful; see the notes after them.", "structure": {"cell": {"a": 11.66, "b": 10.222, "c": 14.093, "beta": 90.14}, "sites": [["Sr", "4c", 0.2451, 0, 0.3409], ["Sr", "4c", 0.2455, 0.3318, 0.1583], ["Ti", "4c", 0.0004, 0.982, 0.0979], ["Ti", "4c", 0.0006, 0.3495, 0.5987], ["Ti", "4c", 0.0037, 0.4798, 0.9007], ["Ti", "4c", 0.004, 0.8536, 0.5988], ["Ti", "4c", 0.0059, 0.1682, 0.2522], ["Ti", "4c", 0.0182, 0.6679, 0.7491], ["Ti", "4c", 0.1191, 0.0987, 0.5688], ["Ti", "4c", 0.1189, 0.2338, 0.93], ["Ti", "4c", 0.1194, 0.7338, 0.0682], ["Ti", "4c", 0.1202, 0.6012, 0.4314], ["Ti", "4c", 0.2476, 0.5007, 0.9164], ["Ti", "4c", 0.2476, 0.6662, 0.2497], ["Ti", "4c", 0.2497, 0.3335, 0.4163], ["O", "2a", 0, 0.1388, 0], ["O", "2a", 0, 0.6245, 0], ["O", "2b", 0, 0.1957, 0.5], ["O", "2b", 0, 0.7082, 0.5], ["O", "4c", 0.004, 0.5291, 0.6552], ["O", "4c", 0.0061, 0.3123, 0.1592], ["O", "4c", 0.0061, 0.803, 0.8461], ["O", "4c", 0.0074, 0.0225, 0.3432], ["O", "4c", 0.1161, 0.7522, 0.3284], ["O", "4c", 0.1193, 0.4207, 0.4994], ["O", "4c", 0.1203, 0.9126, 0.0004], ["O", "4c", 0.121, 0.5827, 0.1731], ["O", "4c", 0.122, 0.0639, 0.1725], ["O", "4c", 0.1229, 0.4091, 0.0009], ["O", "4c", 0.1238, 0.0785, 0.8294], ["O", "4c", 0.1239, 0.9242, 0.4994], ["O", "4c", 0.1249, 0.2692, 0.3266], ["O", "4c", 0.1305, 0.5675, 0.8198], ["O", "4c", 0.1309, 0.2545, 0.6718], ["O", "4c", 0.1306, 0.7663, 0.6793], ["O", "4c", 0.2462, 0.0167, 0.6468], ["O", "4c", 0.2456, 0.6646, 0.9873], ["O", "4c", 0.2463, 0.6684, 0.5134], ["O", "4c", 0.2472, 0.3171, 0.8532]], "relaxed_in": "r²SCAN+U (U = 1.4 eV on Ti)", "before_relaxation": {"source": "a guess, made by putting other elements into another crystal's structure, and relaxing or resizing it with learned potentials", "space_group": "C222_1", "cell": {"a": 10.047, "b": 11.543, "c": 13.943}, "sites": [["Sr", "8c", 0.1585, 0.2406, 0.3417], ["Ti", "4b", 0, 0.4864, 0.25], ["Ti", "4b", 0, 0.7598, 0.25], ["Ti", "4b", 0, 0.9986, 0.25], ["Ti", "8c", 0.0686, 0.119, 0.5818], ["Ti", "8c", 0.0698, 0.3771, 0.5723], ["Ti", "8c", 0.1656, 0.2547, 0.0861], ["Ti", "8c", 0.1743, 0.0007, 0.9007], ["Ti", "8c", 0.1814, 0.4949, 0.0949], ["O", "4a", 0.0264, 0, 0], ["O", "4a", 0.5231, 0, 0], ["O", "8c", 0.0024, 0.2523, 0.0059], ["O", "8c", 0.08, 0.3778, 0.8312], ["O", "8c", 0.0909, 0.3666, 0.1743], ["O", "8c", 0.0941, 0.1284, 0.17], ["O", "8c", 0.1028, 0.1311, 0.8302], ["O", "8c", 0.1478, 0.4977, 0.3431], ["O", "8c", 0.1544, 0.0064, 0.3393], ["O", "8c", 0.1569, 0.2527, 0.6548], ["O", "8c", 0.245, 0.1259, 0.5], ["O", "8c", 0.2449, 0.3786, 0.5056]]}}, "values": {"formation_energy_eV_per_atom": -3.196, "energy_above_hull_meV_per_atom": 5, "band_gap_eV": 0.91, "gap_is_direct": false, "least_direct_gap_eV": 0.96, "density_g_per_cm3": 4.55, "volume_Å3_per_atom": 11.35, "magnetic_order": "antiferromagnetic", "kind_of_order_is_decided_in_this_method": false, "net_moment_μB_per_formula_unit": 0.0, "dimensions_of_bonding": 3, "is_polar": false, "nearest_neighbours_Å": {"Ti–O": 1.91, "Sr–O": 2.67}, "neighbours": {"Sr1 and Sr2": "12 O at 2.67 to 3.34 Å [SrO₁₂ cuboctahedron]", "Ti1, Ti2, Ti3, Ti4, Ti5, Ti7, Ti8, Ti9, Ti10, Ti11 and Ti13": "6 O at 1.91 to 2.16 Å [TiO₆ octahedron, uneven bonds, angles 78 to 106°]", "Ti6": "6 O at 1.92 to 2.15 Å [TiO₆ octahedron, uneven bonds, angles 82 to 95°]", "Ti12": "6 O at 2.01 to 2.12 Å [TiO₆ octahedron, angles 85 to 95°]", "O1, O2, O3 and O4": "4 Ti at 1.96 to 2.11 Å", "O5, O6, O7, O8, O22 and O23": "3 Ti at 1.91 to 2.09 Å and 1 Sr at 2.67 to 2.94 Å", "O9, O10, O11, O12, O14, O15, O16 and O19": "4 Ti at 2.01 to 2.16 Å and 1 Sr at 2.75 to 2.96 Å", "O13, O17, O18 and O20": "3 Ti at 1.92 to 2.08 Å and 2 Sr at 2.78 to 3.10 Å", "O21 and O24": "4 Ti at 2.02 to 2.12 Å and 1 Sr at 3.32 to 3.34 Å"}, "shortest_distances_of_other_pairs_Å": {"Ti–Ti": 2.76, "Sr–Ti": 3.38}, "lowest_mixture_of_other_formulas": [{"formula": "Ti2O3", "space_group": "Immm", "share_of_atoms": 0.721, "formation_energy_eV_per_atom": -3.146, "structure_is_from": "OQMD"}, {"formula": "SrTiO3", "space_group": "I4/mcm", "share_of_atoms": 0.27, "formation_energy_eV_per_atom": -3.459, "structure_is_from": "the Materials Project"}, {"formula": "Ti", "share_of_atoms": 0.009}], "energy_above_that_mixture_meV_per_atom": 5}, "notes_on_the_results": {"notes": ["The crystal's structure is within 0.1 Å of space group C222_1.", "The crystal's relaxation began in space group C222_1 with 74 atoms in the primitive cell, and didn't keep that symmetry.", "Through its 12 O, each Sr shares faces with 1 Sr and 7 Ti, edges with 3 Ti, and corners with 14 Ti. Through its 6 O, each Ti shares faces with 0 to 2 Sr and 0 to 1 Ti, edges with 0 to 1 Sr and 4 to 6 Ti, and corners with 0 to 3 Sr and 4 to 7 Ti (Ti–O–Ti 113 to 176°).", "The relaxed crystal is itself among the listed phases, one built by analogy with a form of Ba₂Ti₁₃O₂₂.", "The lowest calculated mixture of competing phases rests on the fitted energy of Ti, with which that metal's compounds are usually off by 0.1 eV for each of its atoms, and seldom by over 0.3. Alloys and other metal-rich compounds of Ti are left out in r²SCAN+U, and one of them might lower the mixture.", "The magnetic order is undecided, since the lowest states are too close to rank with confidence.", "Against the structure on which the magnetic orders were first compared, the lowest one's relaxation shifts atoms by up to 0.13 Å.", "Occupations of the d shells' natural orbitals, out of 1 for each spin, with U = 1.4 eV on Ti: Ti6, majority 0.30, 0.28, 0.26, 0.17, 0.16 and minority 0.28, 0.27, 0.25, 0.18, 0.16; Ti12, majority 0.93, 0.23, 0.19, 0.16, 0.14 and minority 0.21, 0.19, 0.12, 0.11, 0.09; Ti5, majority 0.79, 0.26, 0.21, 0.17, 0.14 and minority 0.24, 0.21, 0.14, 0.12, 0.11; Ti7, majority 0.87, 0.25, 0.21, 0.19, 0.13 and minority 0.23, 0.20, 0.11 × 2, 0.09. Other sites are left out.", "The electrons with a U may settle in several states, and this is the lowest that a search found in this cell. The orbitals with a U have less symmetry than the starting structure, and the atoms were free to follow.", "The band gap is indirect, from the zone-boundary point k = (0.5, 0.5, 0) to the zone-boundary point k = (1, 0, 0). The least direct gap lies at a point near k = (0.65, 0.19, −0.11). Here k is in the reciprocal axes of the conventional cell."]}, "run_times": {"relaxation_and_ground_state": ["The learned potential PET-MAD, first guess at the structure, which DFT may not use (74 atoms): 11 s on 4 vCPUs (AMD EPYC).", "r²SCAN+U single point, 49 runs (spin-polarised): from 2.5 min (74 atoms, 9 k-points, light settings) to 30 min (74 atoms, 50 k-points) on 16 vCPUs (AMD EPYC), summing to 8.7 h.", "r²SCAN+U single point, 21 runs (spin-polarised): from 6.3 min (148 atoms, 16 k-points, light settings) to 81 min (74 atoms, 128 k-points) on 32 vCPUs, summing to 8.1 h.", "r²SCAN+U search for the lowest filling of the orbitals, 3 runs (74 atoms, 4 k-points, spin-polarised, light settings): 71 s to 6.7 min each on 16 vCPUs (AMD EPYC), summing to 12 min.", "r²SCAN+U single point, 96 runs: from 26 s (74 atoms, 32 k-points, light settings) to 12 min (74 atoms, 32 k-points, spin-polarised, light settings) on 16 vCPUs (AMD EPYC), summing to 5.6 h.", "r²SCAN+U single point (74 atoms, 32 k-points, spin-polarised, light settings): 11 min on 32 vCPUs (Intel Xeon).", "r²SCAN+U relaxation, 19 runs (spin-polarised): from 2.5 min (74 atoms, 48 k-points, 2 steps) to 44 min (148 atoms, 16 k-points, 17 steps) on 16 vCPUs (AMD EPYC), summing to 4.8 h.", "r²SCAN+U single point, with its SCF unconverged, 9 runs (74 atoms, spin-polarised, light settings): from 13 min to 31 min (both of those: 32 k-points) on 16 vCPUs (AMD EPYC), summing to 3.3 h.", "r²SCAN+U relaxation, 3 runs (74 atoms, spin-polarised): from 17 min (48 k-points, 2 steps) to 3.4 h (32 k-points, 19 steps) on 16 vCPUs (AMD EPYC), summing to 5.8 h.", "r²SCAN+U relaxation, unfinished (74 atoms, 50 k-points, spin-polarised): 6.4 h on 16 vCPUs (AMD EPYC).", "r²SCAN+U single point with band energies, 3 runs (74 atoms, 50 k-points, spin-polarised): from 5.8 min (bands at 15 k-points) to 11 min (bands at 133 k-points) on 16 vCPUs (AMD EPYC), summing to 25 min.", "Together these used 830 vCPU-hours."]}}